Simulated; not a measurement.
{"formula": "Cu2GeS3", "space_group": "Imm2", "property": "dilute substitutional solute", "of": {"solute": "As"}, "method": {"name": "r²SCAN supercell, relaxed in a fixed cell and corrected for its strain", "program": "dft", "known_error": "In pure non-magnetic metals, plain r²SCAN missed 22 measured heats of solution by 0.13 eV on average and up to 0.5, 32 changes of volume by 0.6 Å³ and up to 3.8, with transition metals' the worst, and 18 bindings with a vacancy by 0.07 eV and up to 0.2, and all three heats at saturation were 0.3 to 0.7 eV too high; no compound was checked."}, "notes": ["One atom of As took the place of one of S or Ge or Cu in a supercell of 54 atoms that repeats every 11.1 Å, and the atoms were relaxed in the fixed cell. Each of four unlike sites was calculated.", "An element's sites are numbered in the order in which the structure lists them.", "The remaining notes are on the crystal's structure and ground state.", "r²SCAN puts Cu's and Ag's filled d levels too high, so such a compound's gap is typically 0.6 to 1.1 eV too narrow, and can close."], "caution": "Some of these results are doubtful; see the notes after them.", "structure": {"cell": {"a": 3.748, "b": 11.105, "c": 5.277}, "sites": [["Cu", "4d", 0, 0.3334, 0], ["Ge", "2a", 0, 0, 0.0304], ["S", "2b", 0, 0.5, 0.2591], ["S", "4d", 0, 0.1678, 0.2562]], "relaxed_in": "r²SCAN", "starting_structure": "a calculated one from the Materials Project"}, "values": {"replaces": "S", "site": ["S", "2b", 0, 0.5, 0.2591], "heat_of_solution_from_its_element_eV": 0.02, "chemical_potential_of_the_replaced_atom_for_that_heat_from_its_element_eV": -0.6, "heat_of_solution_at_saturation_eV": 0.19, "change_of_volume_Å3_per_solute_atom": 4.3}, "ground_state": {"method": "r²SCAN", "program": "dft", "energy_above_hull_meV_per_atom": 11, "magnetic_order": "none"}, "notes_on_the_results": {"notes": ["Its heat of solution on S1 is 0.02 eV, counted from black As (space group Cmce, not its usual form). That is for the growth of the host that favours the solute most, with a chemical potential, counted from the element at 0 K, of −0.60 eV for S, in equilibrium with elemental Ge and solid GeS₂ from the Materials Project. The heat would be 0.75 eV on S2, 1.08 eV on Ge and 2.65 eV on Cu, in the growth that favours each. At saturation the heat on S1 is 0.19 eV, with chemical potentials, counted from the elements at 0 K, of −0.17 eV for As and −0.60 eV for S, in equilibrium with solid GeS₂ from the Materials Project and solid GeAsS (structure by analogy). That heat depends on how stable solid GeAsS really is, for which only a predicted structure was used. The higher the heat at saturation, the less dissolves.", "With the As on S1, relaxing moves the nearest atoms: 2 Cu by 0.14 Å outwards; 2 Ge by 0.07 Å inwards. The As ends 0.18 Å off the site, and as nearest neighbours has 2 Cu at 2.34 Å and 2 Ge at 2.41 Å. By the cell's stress and the host's bulk modulus, each atom of As would swell the crystal by 4.3 Å³, or 23% of a mean atom's volume. This state has no moments, and no run started with one on the solute.", "On S2 the As would change the volume by +5.4 Å³, and has 3 Cu at 2.32 Å and 1 Ge at 2.32 Å. On Ge it would change the volume by +5.7 Å³, and has 4 S at 2.29 to 2.56 Å. On Cu it would change the volume by +17.4 Å³, ends 0.73 Å off the site, and has 3 S at 2.33 to 2.73 Å and 1 Cu at 2.46 Å.", "No site between the atoms was calculated. Each cell was relaxed again after the As had been pushed 0.3 Å off its place, so that no symmetry could hold it. That gained no more than 0.02 eV. A lower form may still have been missed. Zero-point motion and the entropy of vibrations are left out.", "Only the neutral solute was calculated. The host's bands only touch or overlap slightly, so the real crystal may have a gap, and a charged solute may then cost less."]}, "run_times": {"this_property": ["Choice of a supercell: 4 s on 16 vCPUs (AMD EPYC).", "r²SCAN single point (6 atoms, 1,296 k-points): 27 s on 4 vCPUs (AMD EPYC).", "r²SCAN single point, 2 runs (6 atoms, 1,296 k-points): 26 s each on 4 vCPUs (AMD EPYC).", "r²SCAN single point, 8 runs (54 atoms): from 35 s (16 k-points, spin-polarised) to 2.3 min (144 k-points) on 16 vCPUs (AMD EPYC), summing to 10 min.", "r²SCAN relaxation in a fixed cell, 12 runs (54 atoms, 16 k-points): from 22 s (5 steps) to 79 s (12 steps) on 16 vCPUs (AMD EPYC), summing to 9.1 min.", "Together these used 5.3 vCPU-hours.", "Its runs, timed or not, include those on the perfect crystal, but not any shared ones behind its elements' energies and its competing phases."]}}